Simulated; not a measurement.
{"material": "amorphous Ge₅₂Zr₂₅La₂₃ oxide", "family": "optical oxide films and glasses", "design": {"base": "Ge", "second": "La", "second_percent": 23, "third": "Zr", "third_percent": 25, "fourth": null, "fourth_percent": 0}, "nominal_atomic_percent": {"Ge": 18.02, "La": 7.97, "O": 65.34, "Zr": 8.67}, "method": "One cell of this glass, which learned potentials quenched from the melt and DFT then relaxed. One cell's values scatter about the glass's. Springs kept the hot anions from pairing. So fast a quench leaves more disorder than a real glass has, and the composition may really crystallise or unmix. VASP then calculated the cells in r²SCAN+rVV10 at one k-point, without spin. A cell counts as relaxed if no force is over 0.15 eV/Å. A learned potential proposes how the ions follow a strain or a field, and directions in which it slides are pinned. That can leave one cell's modulus a fifth too high. The moduli are Voigt's averages, an upper bound. Neighbours are counted within 1.32 times the cation's usual distance to its three nearest anions, and their means are over the cations. The mean bond length averages each kind of bond's median. The formation energy is from the elements' crystals and molecules, whose runs had their own cutoff and k-meshes, with no correction. The electrons' responses are plain r²SCAN's. The spectrum is of independent electrons on a finer mesh, with the empty bands raised by HSE06's shift. Tauc's line is fitted where α is 30,000 to 200,000 per cm, and no gap is given where it ends well below the cells' lowest transitions. The index is at 633 nm, from ε∞ in a finite field, with that spectrum's dispersion.", "check_against_measurements": {"summary": "Against measurements on dense films and bulk glasses of oxides and oxynitrides, this method's mean error, and its root-mean-square error in a change, were: density 1% low and 5% (45 cases); Young's modulus 18% low and 21% (29 cases); index 1% high and 3% (34 cases); dielectric constant κ 3% low and 37% (76 cases); Tauc gap 13% low and 23% (31 cases, and 1 with no value). Over amorphous materials of all sorts, they were 1% high and 2% for 50 bond lengths, and 1% high and 13% for 53 coordination numbers. No formation energy or thermal conductivity was compared.", "properties": {"density": {"bar": "met", "least_change_taken_as_resolved": "12%"}, "Young's modulus": {"bar": "missed, with an error in a change of 21% (23% among films), against a bar of 11% and 64% for predicting no change", "least_change_taken_as_resolved": "26%"}, "refractive index": {"bar": "missed, with an error in a change of 4.1% among films, against a bar of 3.5% and 19% for predicting no change", "least_change_taken_as_resolved": "7%"}, "dielectric constant κ": {"bar": "missed, with an error in a change of 37% (45% among films), against a bar of 15% and 90% for predicting no change", "least_change_taken_as_resolved": "57%"}, "Tauc gap": {"bar": "missed, with an error in a change of 23%, against a bar of 9% and 39% for predicting no change", "least_change_taken_as_resolved": "26%"}, "mean bond length": {"bar": "missed, with an error in a change of 2.7% among films, against a bar of 2% and 22% for predicting no change", "least_change_taken_as_resolved": "4%"}, "mean coordination number": {"bar": "missed, with an error in a change of 13% (15% among films), against a bar of 10% and 69% for predicting no change", "least_change_taken_as_resolved": "17%"}}}, "atoms_in_the_cell": {"Ge": 18, "La": 8, "O": 66, "Zr": 9}, "density_g_per_cm3": 4.854, "youngs_modulus_gpa": 72.716, "mean_coordination": 5.514, "mean_bond_length_angstrom": 2.106, "formation_energy_ev_per_atom": -2.683, "static_dielectric_constant": 13.259, "refractive_index": 1.885, "tauc_gap_ev": 5.278, "bulk_modulus_gpa": 61.934, "shear_modulus_gpa": 27.875, "electronic_dielectric_constant": 3.459, "hse06_gap_between_levels_at_gamma_ev": 4.817, "failures": [], "structure_from_the_learned_potential": {"cubic_cell_side_angstrom": 11.401, "positions_angstrom": {"Ge": [[10.303, 6.701, 9.302], [3.875, 9.018, 8.511], [5.658, 1.017, 6.04], [0.739, 2.483, 6.276], [6.02, 4.04, 7.137], [8.74, 9.368, 9.399], [5.249, 6.439, 5.386], [3.484, 2.739, 0.857], [0.606, 10.384, 1.332], [9.675, 9.668, 3.363], [7.404, 7.217, 3.14], [4.43, 6.608, 2.674], [3.44, 9.503, 1.595], [1.211, 4.949, 9.906], [6.772, 11.006, 3.527], [10.744, 3.743, 3.905], [5.449, 0.419, 0.615], [1.692, 11.125, 7.5]], "La": [[9.308, 3.277, 8.525], [3.483, 2.441, 8.831], [4.154, 6.17, 10.402], [2.565, 1.168, 3.756], [2.064, 6.075, 6.835], [9.088, 6.195, 5.922], [7.081, 3.447, 3.218], [8.895, 0.206, 0.323]], "O": [[10.655, 2.21, 7.053], [5.137, 1.273, 10.374], [5.697, 7.639, 3.513], [7.683, 4.276, 6.751], [2.919, 10.481, 8.656], [3.141, 7.45, 8.42], [10.618, 4.662, 5.358], [1.446, 1.144, 8.698], [4.77, 8.733, 9.993], [5.014, 5.341, 3.982], [6.468, 1.168, 4.237], [4.396, 1.523, 1.747], [1.728, 5.551, 0.066], [8.524, 10.991, 3.198], [4.875, 5.355, 6.746], [6.914, 1.627, 0.868], [1.16, 0.247, 2.353], [7.32, 7.397, 1.427], [7.481, 1.896, 9.336], [4.034, 10.66, 0.45], [7.844, 4.408, 10.065], [0.179, 3.601, 9.755], [0.599, 2.541, 4.448], [4.135, 5.511, 1.361], [2.232, 2.185, 11.159], [2.619, 3.357, 2.265], [3.82, 7.47, 5.48], [9.507, 5.694, 8.166], [5.504, 3.787, 8.797], [7.89, 5.676, 3.737], [0.166, 4.776, 2.727], [7.018, 0.007, 6.749], [6.721, 7.249, 5.952], [10.923, 9.863, 4.509], [6.416, 6.822, 10.536], [0.62, 6.38, 9.057], [6.573, 10.744, 10.887], [9.28, 3.053, 3.292], [7.048, 4.377, 1.068], [10.092, 8.398, 8.828], [0.102, 7.273, 6.349], [0.086, 11.119, 11.239], [2.103, 9.771, 6.167], [9.954, 1.885, 10.714], [10.392, 9.737, 1.754], [1.891, 3.678, 6.8], [8.857, 11.089, 9.397], [4.929, 9.367, 7.102], [5.522, 2.803, 5.93], [8.337, 8.849, 11.018], [7.167, 9.32, 8.564], [6.213, 9.823, 4.688], [8.746, 8.21, 3.731], [1.778, 9.09, 1.141], [8.982, 8.86, 6.396], [5.032, 1.011, 7.779], [1.765, 0.974, 6.159], [4.249, 0.209, 5.307], [0.101, 10.473, 7.743], [3.41, 9.987, 3.281], [9.864, 6.296, 10.929], [2.702, 6.75, 3.116], [4.462, 3.657, 11.126], [4.475, 8.082, 1.278], [6.152, 10.602, 1.94], [2.743, 4.786, 9.077]], "Zr": [[3.839, 9.543, 5.244], [6.563, 0.235, 8.942], [7.938, 5.861, 0.019], [10.99, 9.142, 6.398], [6.258, 8.737, 11.388], [1.922, 5.264, 2.028], [7.037, 9.26, 6.514], [6.486, 3.08, 10.76], [0.467, 1.528, 10.376]]}}, "structure_relaxed_by_dft": {"cubic_cell_side_angstrom": 11.369, "positions_angstrom": {"Ge": [[10.302, 6.702, 9.278], [3.875, 9.003, 8.513], [5.647, 1.016, 6.01], [0.712, 2.475, 6.238], [6.004, 4.037, 7.12], [8.758, 9.382, 9.376], [5.245, 6.424, 5.342], [3.449, 2.78, 0.883], [0.608, 10.311, 1.281], [9.669, 9.617, 3.365], [7.406, 7.169, 3.147], [4.41, 6.586, 2.65], [3.434, 9.478, 1.584], [1.214, 4.93, 9.861], [6.73, 10.934, 3.506], [10.654, 3.678, 3.854], [5.409, 0.426, 0.623], [1.68, 11.112, 7.499]], "La": [[9.279, 3.273, 8.47], [3.488, 2.407, 8.849], [4.186, 6.144, 10.344], [2.532, 1.157, 3.728], [2.084, 6.058, 6.803], [9.082, 6.193, 5.906], [7.015, 3.4, 3.193], [8.869, 0.207, 0.367]], "O": [[10.621, 2.147, 7.055], [5.137, 1.275, 10.341], [5.698, 7.58, 3.533], [7.674, 4.28, 6.762], [2.925, 10.476, 8.646], [3.147, 7.428, 8.414], [10.476, 4.537, 5.348], [1.445, 1.173, 8.684], [4.762, 8.721, 10.006], [4.978, 5.296, 3.948], [6.454, 1.14, 4.214], [4.382, 1.564, 1.765], [1.713, 5.518, 0.06], [8.476, 10.902, 3.138], [4.863, 5.347, 6.717], [6.883, 1.623, 0.898], [1.168, 0.222, 2.288], [7.331, 7.383, 1.434], [7.474, 1.912, 9.309], [3.944, 10.699, 0.459], [7.838, 4.41, 10.041], [0.15, 3.602, 9.697], [0.552, 2.488, 4.402], [4.09, 5.507, 1.323], [2.191, 2.206, 11.158], [2.58, 3.397, 2.291], [3.812, 7.455, 5.468], [9.488, 5.695, 8.151], [5.496, 3.803, 8.789], [7.877, 5.613, 3.735], [0.109, 4.778, 2.733], [7.013, 0.0, 6.723], [6.728, 7.22, 5.937], [10.904, 9.87, 4.518], [6.469, 6.827, 10.491], [0.645, 6.375, 9.011], [6.55, 10.727, 10.86], [9.224, 2.968, 3.181], [6.988, 4.371, 1.059], [10.1, 8.397, 8.798], [0.106, 7.239, 6.308], [0.052, 11.07, 11.174], [2.071, 9.73, 6.174], [9.91, 1.913, 10.762], [10.373, 9.662, 1.75], [1.855, 3.699, 6.712], [8.843, 11.109, 9.347], [4.925, 9.347, 7.097], [5.549, 2.811, 5.879], [8.367, 8.895, 11.017], [7.165, 9.292, 8.568], [6.183, 9.762, 4.683], [8.76, 8.145, 3.748], [1.784, 9.016, 1.099], [8.977, 8.848, 6.386], [5.045, 1.036, 7.752], [1.758, 0.974, 6.139], [4.226, 0.208, 5.291], [0.095, 10.451, 7.777], [3.385, 9.948, 3.278], [9.881, 6.304, 10.915], [2.682, 6.771, 3.112], [4.438, 3.644, 11.08], [4.506, 8.073, 1.291], [6.08, 10.542, 1.926], [2.747, 4.749, 9.032]], "Zr": [[3.811, 9.516, 5.237], [6.577, 0.237, 8.913], [7.956, 5.839, 0.033], [10.995, 9.126, 6.402], [6.292, 8.721, 11.361], [1.861, 5.298, 2.029], [7.034, 9.222, 6.511], [6.474, 3.08, 10.736], [0.438, 1.54, 10.365]]}}, "run_times": ["melt and quench on the learned potential PET-MAD-S 1.6 (with VASP's single points, to correct its pressure), 6 runs (98 to 101 atoms): 8,271 to 15,157 s each on 4 vCPUs (AMD EPYC).", "r²SCAN+rVV10 relaxation in VASP, 6 runs (98 to 101 atoms): 642 to 3,474 s each on 16 vCPUs (AMD EPYC, Intel Xeon).", "r²SCAN response to a field in VASP, 4 runs (98 to 101 atoms): 3,065 to 4,583 s each on 16 vCPUs (AMD EPYC, Intel Xeon).", "r²SCAN+rVV10 force constants in VASP, 4 runs (98 to 101 atoms): 1,588 to 3,359 s each on 16 vCPUs (AMD EPYC, Intel Xeon).", "r²SCAN+rVV10 elastic constants in VASP, 6 runs (98 to 101 atoms): 2,602 to 4,430 s each on 16 vCPUs (AMD EPYC, Intel Xeon).", "HSE06 levels in VASP, 4 runs (98 to 101 atoms): 509 to 661 s each on 16 vCPUs (AMD EPYC).", "r²SCAN optical spectrum in VASP, 4 runs (98 to 101 atoms): 817 to 1,579 s each on 16 vCPUs (AMD EPYC, Intel Xeon)."]}